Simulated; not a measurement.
{"molecule": "ReO3Cl", "what": "How chlorotrioxorhenium ionises, takes up an electron and breaks into ions, in the gas", "formula": "ClO3Re", "about": "Each species is calculated as one molecule in vacuum, in its lowest form found. Molecules are chosen to fill series, and some have never been made.", "series": ["The ions of ReO3X, in the gas", "The ions of ReOₙCl, in the gas", "Ions by the loss of O from ReO3X, in the gas", "Ions by the loss of O from ReOₙCl, in the gas", "Ions by the loss of X from ReO3X, in the gas", "Ions by the loss of Cl from ReOₙCl, in the gas"], "method": {"program": "PySCF 2.15.1, with density fitting. Our own code converges most of its orbitals, by direct minimisation, moves the atoms, and does some of its sums in a faster order.", "structures": "Relaxed in ωB97X-D3(BJ) and def2-TZVP (def2-SVP on C and H past 12 atoms), with core potentials beyond Kr, and with diffuse s and p functions for an anion. Differences of its forces gave the harmonic vibrations. Hirshfeld's charges and spins rest on spherical, spin-restricted Hartree–Fock atoms in their ground configurations, with fractional fillings.", "search": "A neutral's shapes, conformers and spins were searched with the learned potential OrbMol-v2, and then with DFT. Each ion was relaxed in its likely spins, first in def2-SVP, from the neutral's structure, from forms that the potential proposed and, with up to 8 atoms, from stretched and bent ones. It's the lowest form that any start reached, even if its bonds changed. Other isomers weren't searched for, and may lie lower.", "energies": "Differences of single points on those structures, with all electrons and scalar relativity (X2C), in x2c-TZVPPall with diffuse s, p and d functions (on H, x2c-TZVPall with a diffuse s). Each electronic state is the lowest found in ωB97X-D3(BJ), and the other methods start from it. Open shells are unrestricted, and so is a singlet where that was found to lower it. The main method is ωB97M-V, whose VV10 term is added after convergence, and B2GP-PLYP is a double hybrid. Each species has the spin that is lowest in ωB97M-V, unless all three other functionals put another lower. PBE0, and r²SCAN more so, tend to spread a hole or an extra electron too widely, which makes such ions too stable. An anion counts only if it holds its electron, in ωB97M-V and at its own structure, since the energy of one that doesn't depends on the basis.", "CCSD(T)": "On BHandHLYP's determinant of the same state, in x2c-QZVPPall with diffuse s to f functions (on H, x2c-TZVPPall with diffuse s and p). The empty orbitals are cut to the natural ones with fillings over about 10⁻⁴, and MP2 adds the rest. The valence is correlated, with the outer core of groups 1 to 12 and the filled d shell of groups 13 and 14. It isn't extrapolated to a complete basis.", "shared_terms": "Every method's value includes the same spin–orbit shift, from two-component X2C with Boettger's screening, in a split-valence basis, with 30% exact and 70% non-collinear Slater exchange, whose spin part is scaled where a transition metal's spin would otherwise change. In tests that scaling itself lowered a state by up to 0.14 eV (2% of an ionisation energy), and which states had it isn't recorded. The shift can also miss much of a degenerate level's lowering, which matters most in small radicals of heavy metals. Adiabatic values and thresholds are for 0 K, with the same unscaled zero-point energies. Vertical ones have none. An affinity is positive where the anion lies below the neutral.", "neutrals_whose_search_was_refined_in_PBE0-D3(BJ)_in_dft": ["ReO3Cl", "ReO3"]}, "checks_against_measurements": ["On 24 measured vertical ionisation energies of transition metals' compounds (d⁰ and d¹⁰ halides and oxides, metallocenes and two carbonyls), ωB97M-V is off by a mean of 0.22 eV (2.3%), which passes the limit of 5% that was set beforehand, as do its trends. It had no case like this one, so this counts as unchecked.", "On 23 measured adiabatic ionisation energies of transition metals' compounds (small oxides, carbonyls, Cp compounds and three monofluorides), ωB97M-V is off by a mean of 0.22 eV (2.9%), which passes the limit of 5% that was set beforehand, as do its trends. It had no case like this one, so this counts as unchecked.", "On 36 measured adiabatic electron affinities of transition metals' compounds (mostly oxides and carbonyls, with only two halides), ωB97M-V is off by a mean of 0.20 eV (9.8%), which passes the limit of 12% that was set beforehand, as do its trends. It had no case like this one, so this counts as unchecked.", "On 14 measured vertical detachment energies (two thirds of them of metal halides' closed-shell anions), ωB97M-V is off by a mean of 0.13 eV (2.7%), but that is too few to judge. It gave no value for 1 more. Its mean signed error is -2.0%, and its largest is 0.22 eV. Its differences between related molecules are 17% off, and 5 of the 5 that are clearly not zero have the right sign. The other methods' mean errors are PBE0-D3(BJ) 11.1% on 14, r²SCAN-D4 15.0% on 14, B2GP-PLYP-D3(BJ) 5.4% on 14, CCSD(T) 1.2% on 14.", "On 16 measured thresholds of dissociative ionisation (of halomethanes, three hydrides and three carbonyls), ωB97M-V is off by a mean of 0.25 eV (2.1%), which passes the limit of 3% that was set beforehand, as do its trends. It had no case like this one, so this counts as unchecked.", "Vertical affinities and the other thresholds have no check of their own."], "check_of_the_search": "120 of these molecules, of up to 25 atoms, were drawn at random and calculated again from other starts, with twice the search. Of 63 main-group ones, 59 kept their ionisation energies and adiabatic affinity within 0.05 eV (about 0.5% of an ionisation energy), and in 1 a value changed by over 0.2 eV or only one search found the ion. Of 57 with a transition metal, 54 kept their ionisation energies and adiabatic affinity within 0.05 eV (about 0.5% of an ionisation energy), and in none a value changed by over 0.2 eV or only one search found the ion.", "check_in_a_second_code": "Psi4 1.11 repeated ωB97M-V's single points for 56 small molecules drawn at random, from its own first guess and with no search for the electronic state. Of 99 adiabatic ionisation energies and affinities, 88 agree within 0.02 eV (about 0.2% of an ionisation energy, or 1% of an affinity), and 9 differ by over 0.1 eV. In 8 of those Psi4's total energies are the higher, as they would be if it stopped in a higher state. The median difference is 0.3 meV. ", "doubts": ["Some of these results are doubtful; see the notes after them."], "ionisation": {"vertical_ionisation_energy": {"eV": {"ωB97M-V": 12.3, "PBE0-D3(BJ)": 12.12, "r²SCAN-D4": 11.96, "B2GP-PLYP-D3(BJ)": 12.7, "CCSD(T)": 12.36}, "agreement": "They agree on its sign, and span 0.74 eV (6% of ωB97M-V's).", "of_which_eV": {"spin–orbit": 0.0}}, "adiabatic_ionisation_energy": {"eV": {"ωB97M-V": 11.95, "PBE0-D3(BJ)": 11.83, "r²SCAN-D4": 11.75, "B2GP-PLYP-D3(BJ)": 12.07, "CCSD(T)": 12.02}, "agreement": "They agree on its sign, and span 0.32 eV (3% of ωB97M-V's).", "of_which_eV": {"zero-point": -0.03, "spin–orbit": 0.01}}, "the_ion's_relaxation_from_the_neutral's_structure_in_ωB97M-V_eV": -0.34, "the_orbital_that_is_emptied_in_ωB97M-V": {"percent_on": {"O 2p": 96}, "rms_radius_Å": 1.6, "without_that_electron_it_is_a": "doublet"}}, "attachment": {"vertical_electron_affinity": {"eV": {"ωB97M-V": 1.68, "PBE0-D3(BJ)": 1.53, "r²SCAN-D4": 1.28, "B2GP-PLYP-D3(BJ)": 1.12, "CCSD(T)": 1.29}, "agreement": "They agree on its sign, and span 0.56 eV (33% of ωB97M-V's).", "of_which_eV": {"spin–orbit": 0.19}}, "adiabatic_electron_affinity": {"eV": {"ωB97M-V": 2.08, "PBE0-D3(BJ)": 1.92, "r²SCAN-D4": 1.76, "B2GP-PLYP-D3(BJ)": 1.68, "CCSD(T)": 1.85}, "agreement": "They agree on its sign, and span 0.40 eV (19% of ωB97M-V's).", "of_which_eV": {"zero-point": 0.05, "spin–orbit": 0.04}}, "anion's_vertical_detachment_energy": {"eV": {"ωB97M-V": 2.77, "PBE0-D3(BJ)": 2.61, "r²SCAN-D4": 2.35, "B2GP-PLYP-D3(BJ)": 2.09, "CCSD(T)": 2.29}, "agreement": "They agree on its sign, and span 0.68 eV (25% of ωB97M-V's).", "of_which_eV": {"spin–orbit": 0.07}}, "the_ion's_relaxation_from_the_neutral's_structure_in_ωB97M-V_eV": -0.51, "the_extra_electron's_orbital_in_the_relaxed_anion_in_ωB97M-V": {"percent_on": {"Re 5d": 48, "O 2p": 37, "Cl 3p": 7, "beyond the free atoms' filled and partly filled shells": 4}, "rms_radius_Å": 1.6, "without_that_electron_it_is_a": "singlet"}}, "breaking": {"a_threshold_is": "The least energy that an electron has to bring, for two parts at rest in their lowest forms. An ion can appear later than that, since no barrier or rate of breaking is calculated, and attachment happens only at the molecule's resonances, which aren't calculated either. A negative threshold means that the step gives out energy. To break a bond into neutrals or an ion pair, an electron usually has to excite the molecule first, which can take several eV more than the energy given. Only the breaks that are listed were calculated, and another, such as one within a ligand or the loss of H2 or HX, may need less.", "breaks": [{"parts": [{"species": "ReO2Cl", "name": "chlorodioxorhenium", "spins": {"ReO2Cl": "singlet", "ReO2Cl⁺": "doublet", "ReO2Cl⁻": "doublet"}, "in_ωB97M-V_eV": {"adiabatic ionisation energy": 9.93, "adiabatic electron affinity": 2.53}}, {"species": "O", "name": "oxygen atom", "spins": {"O": "triplet", "O⁺": "quartet", "O⁻": "doublet"}, "in_ωB97M-V_eV": {"adiabatic ionisation energy": 13.79, "adiabatic electron affinity": 1.47}}], "thresholds": [{"bond dissociation energy at 0 K": "ReO3Cl → ReO2Cl + O", "eV": {"ωB97M-V": 5.67, "PBE0-D3(BJ)": 5.94, "r²SCAN-D4": 6.4, "B2GP-PLYP-D3(BJ)": 6.15, "CCSD(T)": 5.9}, "agreement": "They agree on its sign, and span 0.73 eV (13% of ωB97M-V's).", "of_which_eV": {"zero-point": -0.11, "spin–orbit": -0.08}}, {"dissociative ionisation": "e⁻ + ReO3Cl → ReO2Cl⁺ + O + 2 e⁻", "eV": {"ωB97M-V": 15.6, "PBE0-D3(BJ)": 15.64, "r²SCAN-D4": 15.94, "B2GP-PLYP-D3(BJ)": 15.88, "CCSD(T)": 15.7}, "agreement": "They agree on its sign, and span 0.34 eV (2% of ωB97M-V's).", "of_which_eV": {"zero-point": -0.1, "spin–orbit": 0.02}, "dissociation_energy_of_ReO3Cl⁺_into_these_in_ωB97M-V_eV": 3.65}, {"dissociative ionisation": "e⁻ + ReO3Cl → ReO2Cl + O⁺ + 2 e⁻", "eV": {"ωB97M-V": 19.46, "PBE0-D3(BJ)": 19.77, "r²SCAN-D4": 20.09, "B2GP-PLYP-D3(BJ)": 19.8, "CCSD(T)": 19.4}, "agreement": "They agree on its sign, and span 0.69 eV (4% of ωB97M-V's).", "of_which_eV": {"zero-point": -0.11, "spin–orbit": -0.08}, "dissociation_energy_of_ReO3Cl⁺_into_these_in_ωB97M-V_eV": 7.51}, {"dissociative attachment": "e⁻ + ReO3Cl → ReO2Cl⁻ + O", "eV": {"ωB97M-V": 3.14, "PBE0-D3(BJ)": 3.48, "r²SCAN-D4": 4.02, "B2GP-PLYP-D3(BJ)": 3.86, "CCSD(T)": 3.51}, "agreement": "They agree on its sign, and span 0.88 eV (28% of ωB97M-V's).", "of_which_eV": {"zero-point": -0.13, "spin–orbit": 0.01}, "dissociation_energy_of_ReO3Cl⁻_into_these_in_ωB97M-V_eV": 5.22}, {"dissociative attachment": "e⁻ + ReO3Cl → ReO2Cl + O⁻", "eV": {"ωB97M-V": 4.2, "PBE0-D3(BJ)": 4.57, "r²SCAN-D4": 4.91, "B2GP-PLYP-D3(BJ)": 4.78, "CCSD(T)": 4.51}, "agreement": "They agree on its sign, and span 0.71 eV (17% of ωB97M-V's).", "of_which_eV": {"zero-point": -0.11, "spin–orbit": -0.08}, "dissociation_energy_of_ReO3Cl⁻_into_these_in_ωB97M-V_eV": 6.28}, {"ion pair": "e⁻ + ReO3Cl → ReO2Cl⁺ + O⁻ + e⁻", "eV": {"ωB97M-V": 14.13, "PBE0-D3(BJ)": 14.27, "r²SCAN-D4": 14.45, "B2GP-PLYP-D3(BJ)": 14.5, "CCSD(T)": 14.31}, "agreement": "They agree on its sign, and span 0.37 eV (3% of ωB97M-V's).", "of_which_eV": {"zero-point": -0.1, "spin–orbit": 0.02}}]}, {"parts": [{"species": "ReO3", "name": "rhenium trioxide", "spins": {"ReO3": "doublet", "ReO3⁺": "singlet", "ReO3⁻": "singlet"}, "in_ωB97M-V_eV": {"adiabatic ionisation energy": 10.75, "adiabatic electron affinity": 3.61}}, {"species": "Cl", "name": "chlorine atom", "spins": {"Cl": "doublet", "Cl⁺": "triplet", "Cl⁻": "singlet"}, "in_ωB97M-V_eV": {"adiabatic ionisation energy": 12.99, "adiabatic electron affinity": 3.59}}], "thresholds": [{"bond dissociation energy at 0 K": "ReO3Cl → ReO3 + Cl", "eV": {"ωB97M-V": 4.08, "PBE0-D3(BJ)": 4.22, "r²SCAN-D4": 4.39, "B2GP-PLYP-D3(BJ)": 4.36, "CCSD(T)": 4.15}, "agreement": "They agree on its sign, and span 0.31 eV (8% of ωB97M-V's).", "of_which_eV": {"zero-point": -0.07, "spin–orbit": -0.02}}, {"dissociative ionisation": "e⁻ + ReO3Cl → ReO3⁺ + Cl + 2 e⁻", "eV": {"ωB97M-V": 14.83, "PBE0-D3(BJ)": 14.82, "r²SCAN-D4": 14.85, "B2GP-PLYP-D3(BJ)": 14.57, "CCSD(T)": 14.56}, "agreement": "They agree on its sign, and span 0.29 eV (2% of ωB97M-V's).", "of_which_eV": {"zero-point": -0.04, "spin–orbit": -0.05}, "dissociation_energy_of_ReO3Cl⁺_into_these_in_ωB97M-V_eV": 2.88}, {"dissociative ionisation": "e⁻ + ReO3Cl → ReO3 + Cl⁺ + 2 e⁻", "eV": {"ωB97M-V": 17.07, "PBE0-D3(BJ)": 17.2, "r²SCAN-D4": 17.42, "B2GP-PLYP-D3(BJ)": 17.25, "CCSD(T)": 17.05}, "agreement": "They agree on its sign, and span 0.37 eV (2% of ωB97M-V's).", "of_which_eV": {"zero-point": -0.07, "spin–orbit": 0.0}, "dissociation_energy_of_ReO3Cl⁺_into_these_in_ωB97M-V_eV": 5.12}, {"dissociative attachment": "e⁻ + ReO3Cl → ReO3⁻ + Cl", "eV": {"ωB97M-V": 0.47, "PBE0-D3(BJ)": 0.84, "r²SCAN-D4": 1.15, "B2GP-PLYP-D3(BJ)": 0.98, "CCSD(T)": 0.65}, "agreement": "They agree on its sign, and span 0.68 eV (145% of ωB97M-V's).", "of_which_eV": {"zero-point": -0.08, "spin–orbit": -0.03}, "dissociation_energy_of_ReO3Cl⁻_into_these_in_ωB97M-V_eV": 2.55}, {"dissociative attachment": "e⁻ + ReO3Cl → ReO3 + Cl⁻", "eV": {"ωB97M-V": 0.5, "PBE0-D3(BJ)": 0.71, "r²SCAN-D4": 0.82, "B2GP-PLYP-D3(BJ)": 0.85, "CCSD(T)": 0.63}, "agreement": "They agree on its sign, and span 0.35 eV (70% of ωB97M-V's).", "of_which_eV": {"zero-point": -0.07, "spin–orbit": 0.02}, "dissociation_energy_of_ReO3Cl⁻_into_these_in_ωB97M-V_eV": 2.58}, {"ion pair": "e⁻ + ReO3Cl → ReO3⁺ + Cl⁻ + e⁻", "eV": {"ωB97M-V": 11.25, "PBE0-D3(BJ)": 11.3, "r²SCAN-D4": 11.28, "B2GP-PLYP-D3(BJ)": 11.06, "CCSD(T)": 11.03}, "agreement": "They agree on its sign, and span 0.27 eV (2% of ωB97M-V's).", "of_which_eV": {"zero-point": -0.04, "spin–orbit": -0.01}}]}], "notes": ["In ωB97M-V the lowest dissociative ionisation here is e⁻ + ReO3Cl → ReO3⁺ + Cl + 2 e⁻, at 14.83 eV. It's the lowest in the other methods too.", "In ωB97M-V the lowest dissociative attachment here is e⁻ + ReO3Cl → ReO3⁻ + Cl, at 0.47 eV. Another is lower in PBE0-D3(BJ), r²SCAN-D4, B2GP-PLYP-D3(BJ) and CCSD(T)."]}, "structures": [{"species": "ReO3Cl", "spin": "singlet", "in_ωB97X-D3(BJ)": {"parts": [{"part": "Re", "count": 1, "Hirshfeld_charge_e": 0.87}, {"part": "O", "count": 3, "distances_Å": {"Re–O": 1.686}, "Hirshfeld_charge_e": -0.27}, {"part": "Cl", "count": 1, "distances_Å": {"Re–Cl": 2.23}, "Hirshfeld_charge_e": -0.06}], "angles_degrees": {"Cl–Re–O": [109], "O–Re–O": [110]}, "zero_point_energy_eV": 0.315, "harmonic_wavenumbers_cm⁻¹": "198 200 308 358 359 451 1049 1049 1104", "atoms_Å": "Re 0.000 0.000 0.000; O 0.114 1.170 1.208; O -0.375 -1.491 0.692; O -1.204 0.434 -1.097; Cl 1.951 -0.152 -1.069"}}, {"species": "ReO3Cl⁺", "spin": "doublet", "⟨S²⟩_in_ωB97M-V": 0.77, "starts_relaxed": {"by the learned potential": 22, "by DFT": 9}, "in_ωB97X-D3(BJ)": {"parts": [{"part": "Re", "count": 1, "Hirshfeld_charge_e": 1.04, "Hirshfeld_spin": -0.07}, {"part": "O", "count": 2, "distances_Å": {"Re–O": 1.659}, "Hirshfeld_charge_e": -0.1, "Hirshfeld_spin": 0.1}, {"part": "O", "count": 1, "distances_Å": {"Re–O": 1.832}, "Hirshfeld_charge_e": 0.02, "Hirshfeld_spin": 0.89}, {"part": "Cl", "count": 1, "distances_Å": {"Re–Cl": 2.164}, "Hirshfeld_charge_e": 0.14, "Hirshfeld_spin": -0.02}], "angles_degrees": {"Cl–Re–O": [110, 113], "O–Re–O": [107, 109]}, "zero_point_energy_eV": 0.283, "harmonic_wavenumbers_cm⁻¹": "174 182 212 258 357 504 725 1036 1124", "atoms_Å": "Re 0.000 0.000 0.000; O 0.060 1.346 0.968; O -0.458 -1.308 0.913; O -1.334 0.283 -1.224; Cl 1.932 -0.358 -0.906"}}, {"species": "ReO3Cl⁻", "spin": "doublet", "⟨S²⟩_in_ωB97M-V": 0.76, "starts_relaxed": {"by the learned potential": 22, "by DFT": 9}, "in_ωB97X-D3(BJ)": {"parts": [{"part": "Re", "count": 1, "Hirshfeld_charge_e": 0.57, "Hirshfeld_spin": 0.6}, {"part": "O", "count": 1, "distances_Å": {"Re–O": 1.76}, "Hirshfeld_charge_e": -0.45, "Hirshfeld_spin": 0.33}, {"part": "O", "count": 2, "distances_Å": {"Re–O": 1.717}, "Hirshfeld_charge_e": -0.41, "Hirshfeld_spin": 0.01}, {"part": "Cl", "count": 1, "distances_Å": {"Re–Cl": 2.34}, "Hirshfeld_charge_e": -0.3, "Hirshfeld_spin": 0.07}], "angles_degrees": {"Cl–Re–O": [91, 113], "O–Re–O": [110, 116]}, "zero_point_energy_eV": 0.27, "harmonic_wavenumbers_cm⁻¹": "88 173 271 277 299 356 913 956 1016", "atoms_Å": "Re 0.000 0.000 0.000; O 0.387 1.250 1.177; O -0.353 -1.475 0.805; O -1.190 0.576 -1.096; Cl 2.170 0.073 -0.872"}}], "notes_on_the_results": {"doubts": ["ωB97M-V is 0.48 eV from CCSD(T) for the anion's vertical detachment energy (and over 0.35 eV for the vertical electron affinity and 1 threshold), so the main value is unsure.", "CCSD(T) is unsure, since its triples move it by 0.72 eV for e⁻ + ReO3Cl → ReO2Cl⁻ + O (and over 0.6 eV for 2 more thresholds).", "In the reference determinant of B2GP-PLYP-D3(BJ), ReO3Cl⁺ at the neutral's structure is a mixture of spins (⟨S²⟩ is 0.97, against 0.75 for a pure doublet), which makes B2GP-PLYP-D3(BJ) less sure."]}, "run_times": ["ωB97X-D3(BJ) relaxations of a neutral species, with its vibrations, and its single points in four functionals and with spin–orbit coupling, and its ions at that structure, its Hartree–Fock orbitals and its dipole in small fields, in PySCF (5 atoms): 389 s on 8 vCPUs (AMD EPYC).", "CCSD(T) in a quadruple-zeta basis, in PySCF, 18 runs (4 to 5 atoms): 87 to 1,430 s each on 16 vCPUs (AMD EPYC, Intel Xeon).", "search over the ions' shapes, conformers and spins, with the learned potential OrbMol-v2, 3 runs (4 to 5 atoms): 22 to 30 s each on 4 vCPUs (AMD EPYC).", "ωB97X-D3(BJ) relaxations of a cation, with its vibrations, and its single points in four functionals and with spin–orbit coupling, in PySCF (5 atoms): 560 s on 8 vCPUs (AMD EPYC).", "ωB97X-D3(BJ) relaxations of an anion, with its vibrations, and its single points in four functionals and with spin–orbit coupling, in PySCF (5 atoms): 802 s on 8 vCPUs (AMD EPYC).", "search over shapes, conformers and spins, with the learned potential OrbMol-v2 (4 atoms): 21 s on 4 vCPUs (AMD EPYC).", "ωB97X-D3(BJ) relaxations of a neutral species, with its vibrations, and its single points in four functionals and with spin–orbit coupling, and its ions at that structure, its Hartree–Fock orbitals and its dipole in small fields, in PySCF, 4 runs (1 to 4 atoms): 20 to 981 s each on 4 vCPUs (AMD EPYC).", "ωB97X-D3(BJ) relaxations of a cation, with its vibrations, and its single points in four functionals and with spin–orbit coupling, in PySCF, 4 runs (1 to 4 atoms): 7 to 570 s each on 4 vCPUs (AMD EPYC).", "ωB97X-D3(BJ) relaxations of an anion, with its vibrations, and its single points in four functionals and with spin–orbit coupling, in PySCF, 4 runs (1 to 4 atoms): 10 to 676 s each on 4 vCPUs (AMD EPYC).", "CCSD(T) in a quadruple-zeta basis, in PySCF, 6 runs (1 atoms): 5 to 10 s each on 4 vCPUs (AMD EPYC)."]}